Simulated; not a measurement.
{"formula": "SrIrZn2", "space_group": "Cmcm", "property": "orbital make-up of the electronic states", "method": {"name": "r²SCAN, with Löwdin's projections of the states", "program": "our DFT code", "known_error": "In our tests on 61 crystals, our DFT code and VASP agreed within 0.05 eV on a centre and 1 point on a share nine times in ten, but another choice of orbitals often changes a share by 10 to 60% of itself, and typically moves a centre by 0.1 eV, or by 0.3 for an early metal's d and 0.7 for a metal's p."}, "notes": ["Our DFT code projects the states on free atoms' orbitals, made orthogonal by Löwdin's method, and our own script averages over energy, so counts and shares are approximate.", "A shell's centre is the mean energy of the middle 80% of its filled states, over all its element's atoms, and its marks are the means around their 10% and 90% points. Its count includes its share of the bonds, so a formally empty shell has one too.", "In our tests against measurement (in arXiv:1505.05245 and arXiv:2007.11150), r²SCAN put the d states of Zn and Cd 1.6 to 3.2 eV too high.", "Energies are from the Fermi level, and states are counted down to −12 eV, or −17 for Zn 3d. A shell may have gaps between its marks, so its centre is a mean and needn't be a level. Weight in a distant band can pull a mark far out, and the centre too.", "Densities of states are of both spins, and are converged to about 5%, except beside narrow peaks and in dips. Those at the Fermi level are averaged over about 0.1 eV, so beside a steep edge they take in its tail.", "The empty d shell of Sr is projected on for the shares, and not for the counts.", "The d shell of Sr is wide enough to take in part of the neighbours' states, so its weight at the Fermi level can be too high.", "These states are calculated without spin–orbit coupling, which would split Ir 5d."], "caution": "Some of these results are doubtful; see the notes after them.", "structure": {"cell": {"a": 4.181, "b": 11.062, "c": 7.39}, "sites": [["Sr", "4c", 0, 0.0544, 0.25], ["Ir", "4c", 0, 0.7751, 0.25], ["Zn", "8f", 0, 0.3214, 0.0638]], "relaxed_in": "r²SCAN", "starting_structure": "a calculated one from the Alexandria database"}, "values": {"filled_shells": {"Ir 5d": {"electrons_per_atom": 8.8, "centre_eV": -2.24, "lower_mark_eV": -4.4, "upper_mark_eV": -1.1}, "Zn 3d": {"electrons_per_atom": 10.0, "centre_eV": -7.25, "lower_mark_eV": -7.6, "upper_mark_eV": -6.9}}, "states_at_the_fermi_level_per_eV_per_atom": 0.55, "mean_states_per_eV_per_atom_in_ranges_from_the_fermi_level": {"−1.5 to 0 eV": 0.47, "−0.3 to 0 eV": 0.48, "0 to 0.3 eV": 0.51, "0 to 1.5 eV": 0.5}, "shares_at_the_fermi_level_percent": {"Ir 5d": 27, "Sr 4d": 27, "Zn 3d": 1, "the rest": 44}, "states_at_the_fermi_level_per_eV_per_atom_of_its_element": {"Sr 4d": 0.59, "Ir 5d": 0.6, "Zn 3d": 0.016}}, "ground_state": {"method": "r²SCAN", "program": "our DFT code", "energy_above_hull_meV_per_atom": 25, "magnetic_order": "none"}, "notes_on_the_results": {"notes": ["Within 1.5 eV of the Fermi level the density of states, per eV and atom and averaged over about 0.1 eV, is highest (1.01) at the lower end of that range. Within 1.5 eV of the Fermi level it is lowest (0.26) at −0.65 eV.", "The rest of the states lies in shells that aren't named, such as most elements' outer s, or in no orbital, as between the atoms. At the Fermi level it is so large that the named shells are a poor description. Most metals' empty p shells aren't projected on, so their neighbours' counts and shares take in part of that weight."]}, "run_times": {"this_property": ["Our DFT code, r²SCAN single point with density of states, 2 runs (8 atoms, 405 k-points, 2,601-point k-mesh for the density of states): 24 s each on 16 vCPUs (AMD EPYC).", "Of these, the runs added for the analysis of the shells (methods run: r²SCAN) used 6.4 vCPU-minutes.", "Of these, the runs added for the analysis of the Fermi level (methods run: r²SCAN) used 6.4 vCPU-minutes.", "A calculation may also rest on runs that weren't added for it."]}}